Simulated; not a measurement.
{"formula": "Rb2Ni2UTe4", "space_group": "P-1", "property": "magnetic ordering temperature, exchange couplings and magnons", "method": {"name": "r²SCAN linear response, with a classical Monte Carlo", "program": "The DFT code and UppASD 6.0.2", "known_error": "On insulators it came within a fifth of the measured ordering temperature for 10 of 16 in our first test, but within a quarter for only 3 of 11 in a second, where it gave 0.5 to 5 times the measured one."}, "notes": ["These values belong to the calculated collinear order, which may well not be the real one, and another order would have others.", "The spins are turned slightly, with all the electrons free to relax, and the energy is mapped on E = −Σ J e·e over pairs of unit vectors, so a positive J favours parallel spins.", "The response is on a k-mesh of 60 points, with 192 empty bands and a smearing of 0.05 eV.", "The Curie–Weiss temperature is much rougher than an ordering temperature, and can have the wrong sign where couplings compete.", "For Cr, Mn, Fe and Ni, r²SCAN's couplings are about 1.1 to 1.7 times too strong (judging by Alaei et al., arXiv:2504.15764). Classical spins order too low, which partly hides that in the temperature.", "The remaining notes are on the crystal's structure and ground state.", "A partly filled 5f shell has several states in r²SCAN, and a calculation can end in one that is up to 0.1 eV per atom above the lowest, with another gap and another ranking of the magnetic orders. An order of the 5f electrons can distort a crystal far more here than it really does: in our tests it strained a cubic one by 3.5%.", "The ground state's moments on uranium are the spins alone, without the orbital moments that spin–orbit coupling brings. The real moments on uranium, and their order, may be quite different, or they may vanish.", "r²SCAN's large moments can open a gap in a chalcogenide or pnictide of Fe, Co or Ni that is really a metal, as FeSe is, though a real gap may also be over twice as wide.", "r²SCAN+rVV10 can choose the wrong magnetic order, or give one to a crystal that really has none."], "caution": "Some of these results are doubtful; see the notes after them.", "values": {"neel_temperature_K": null}, "structure": {"cell": {"a": 4.257, "b": 8.172, "c": 8.689, "alpha": 71.11, "beta": 89.65, "gamma": 75.16}, "sites": [["Rb", "2i", 0.1229, 0.7358, 0.5483], ["Ni", "2i", 0.2627, 0.3836, 0.0065], ["U", "1a", 0, 0, 0], ["Te", "2i", 0.2309, 0.5945, 0.1753], ["Te", "2i", 0.4673, 0.0593, 0.2309]], "relaxed_in": "r²SCAN+rVV10", "starting_structure": "a calculated one from the Alexandria database"}, "ground_state": {"method": "r²SCAN+rVV10", "program": "dft", "energy_above_hull_meV_per_atom": 55, "magnetic_order": "antiferromagnetic"}, "notes_on_the_results": {"notes": ["Because of the f moments of U, none of the figures below is given as a value.", "In this calculation it is an insulator, with a gap of 0.29 eV. That is judged on a k-mesh, between whose points so narrow a gap may close. Its spins are Ni 0.92 and U 2.28 μB, with what they induce around them. Spin–orbit coupling is left out, and the functional describes the f moments of U badly, so what follows may be far from the truth.", "The chief couplings in meV, each with the first atom's number of such neighbours and how their spins lie: Ni–Ni +106.6 (1 at 2.51 Å, parallel), −23.6 (1 at 3.09 Å, opposed), −3.1 (2 at 4.26 Å, opposed), −0.28 (1 at 9.70 Å, parallel), 0.00 (3 at 9.70 Å, opposed); Ni–U −19.4 (1 at 3.60 Å, opposed), +2.6 (1 at 3.84 Å, parallel); U–U +8.5 (2 at 4.26 Å, opposed).", "All of one atom's couplings add up to: Ni +162, U +18.5 meV. In such a sum each counts as positive where it favours this order. The model fades them out between 7 and 14 Å, and each sum is of the faded ones, though the chief couplings are given whole. In the model, parallel spins lie 41 meV per spin above this order, with the structure held.", "Cooled in UppASD, the model ends in a spiral or canted state, 0.58 meV per spin below this order. That gain is 1.0% of the cooled state's energy. In that state the Ni–U pairs at 3.60 Å that are opposed in this order have a mean cosine of −0.78, and the U–U pairs at 4.26 Å that are opposed in this order have a mean cosine of −0.12.", "In a classical Monte Carlo (UppASD) the cooled state orders at 107 K, against 569 K in mean field. That state isn't the collinear order that was calculated, but is nearly level with it and has no net moment either. In one direction its order has next to no stiffness, since its layers or chains are hardly coupled or since couplings cancel, and a lone layer or chain of such spins never quite orders. So the Monte Carlo's figure is only an estimate: the temperature at which the order spreads across the finite sample that was simulated, or across one of its layers. Whether and where the real crystal orders would depend on its anisotropy and on quantum fluctuations, which are left out. The Curie–Weiss temperature is +20 K for these classical spins.", "With the same couplings, quantum spins that all had one S would have mean-field and Curie–Weiss temperatures (S + 1)/S times as large as these classical ones. But the model's moments differ in size, and if the real spins do too, no such factor holds.", "The remaining notes are on the crystal's structure and ground state.", "The crystal's relaxation began in space group C2/m with 9 atoms in the primitive cell, and didn't keep that symmetry.", "The pattern of the opposed spins is in doubt, since the order that was lowest in rougher runs seems to lack a change of structure by which the ground state gained.", "Against the structure on which the magnetic orders were first compared, the lowest one's relaxation strains the crystal by up to 1.1% and shifts atoms by up to 0.20 Å.", "The ground state's band edges weren't searched for again with spin–orbit coupling, so its gap with that may be too wide."]}, "run_times": {"this_property": ["r²SCAN single point (18 atoms, 36 k-points, spin-polarised, light settings): 28 s on 16 vCPUs (Intel Xeon).", "r²SCAN single point with exchange couplings (18 atoms, 60 k-points, spin-polarised): 34 min on 32 vCPUs (Intel Xeon).", "UppASD, classical Heisenberg Monte Carlo temperature scan with the model's ground state (6 spins and 378 couplings per cell, supercells of some thousands of spins): 1.8 min on 16 vCPUs (AMD EPYC).", "Together these used 19 vCPU-hours."]}}